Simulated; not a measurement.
{"formula": "Nb2Pt3", "space_group": "Immm", "property": "vacancy", "of": {"defect": "Nb vacancy", "charge": 0}, "method": {"name": "r²SCAN supercell, relaxed in a fixed cell", "program": "dft", "known_error": "In 25 pure metals the vacancy's energy was 0.3 eV from the measured one on average and up to 1.1 eV off; no alloy or metallic compound was checked, and of magnetic compounds only two oxides, whose O vacancies were 0.3 and 0.9 eV too high."}, "notes": ["It is in a supercell of 50 atoms that repeats every 9.5 Å.", "In the compound the chemical potential of Nb is at most its element's, and wherever it is lower, the vacancy costs less by as much.", "The values leave out spin–orbit coupling."], "structure": {"cell": {"a": 2.796, "b": 4.02, "c": 14.281}, "sites": [["Nb", "4i", 0, 0, 0.3933], ["Pt", "2a", 0, 0, 0], ["Pt", "4i", 0, 0, 0.1977]], "relaxed_in": "r²SCAN", "starting_structure": "a calculated one from the Alexandria database"}, "values": {"formation_energy_with_its_atom_put_in_its_element_eV": 2.78, "the_same_with_no_atom_moved_eV": 3.06, "element_as": "bcc Nb (space group Im-3m)", "change_of_net_moment_muB": 0.0}, "ground_state": {"method": "r²SCAN", "program": "dft", "energy_above_hull_meV_per_atom": 21, "magnetic_order": "none"}, "notes_on_the_results": {"notes": ["Relaxing moves the nearest atoms: 9 Pt by under 0.01 Å on average; 3 Nb by 0.14 Å inwards on average.", "A learned potential (PET-OMat) gave DFT its first guess, and found no other low minimum by pushing the atoms around this vacancy."]}, "run_times": {"this_property": ["The learned potential PET-OMat, relaxations of a supercell with a vacancy (49 atoms, 1 defect position): 21 s on 16 vCPUs (AMD EPYC).", "r²SCAN relaxation in a fixed cell, 2 runs (3×3×3 k-mesh, 3 steps): 6.3 min (50 atoms) and 6.4 min (49 atoms) on 16 vCPUs (Intel Xeon).", "r²SCAN single point, 5 runs: from 29 s (5 atoms, 1,800 k-points) to 19 min (49 atoms, 180 k-points) on 16 vCPUs (Intel Xeon), summing to 41 min.", "r²SCAN single point (5 atoms, 270 k-points): 7 s on 4 vCPUs (AMD EPYC).", "Together these used 15 vCPU-hours.", "Its runs, timed or not, include those on the perfect crystal, but not any shared ones behind its element's energy."]}}